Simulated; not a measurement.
{"material": "amorphous SiO₂/largely crystalline HfO₂ with an oxide layer of 75% Ba and 25% Sr", "family": "dipole layers between amorphous silica and largely crystalline hafnia", "design": {"dopant": "Sr", "codopant": "Ba", "share": 75}, "added_cations_1e14_per_cm2": {"Ba": 5.44, "Sr": 1.81}, "method": "Learned potentials made this structure. NEP89 quenched the two films, and PET-MAD relaxed them, and then, with every mass set to 25 u, melted the middle of the stack at 5000 K, held it at 3200 K for 4.5 ps, cooled it to 1400 K in 9 ps and then to 100 K, and relaxed it. r²SCAN at 500 eV (PAW, Γ point, dipole correction) then relaxed it for up to 12 steps, towards 0.12 eV/Å. Atoms tagged 0 stayed where the potentials put them, and those tagged 2 moved as one body. The undoped stacks' and crystalline oxides' values were calculated beforehand in the DFT code, with the same PAW files. A threshold shift is the vacuum step of a blank, which is the same stack with a layer of HfO₂, less this stack's.", "check_against_measurements": "This method missed its check: for six elements, differences between mean shifts were 0.32 V off, where 0.25 was allowed and predicting no change gives 0.44. That supports a large change's direction, and not its size. The other quantities are unchecked. No measured shift was compared for Ba. Measured with Sr alone, in other stacks: the most negative of five caps of unknown dose (Kirsch et al., Applied Physics Letters, 2008), whose shifts were 0.25 to 0.6 V in size (Sivasubramani et al., VLSI Symposium 2007).", "limits": "There is no silicon channel, gate metal or fixed charge, and the layer was put at the interface by hand. The potentials have no explicit long-range electrostatics. PET-MAD's energies favour large dipoles more than r²SCAN's do, so it probably exaggerates differences between layers. The slab's free faces can set its gap. The melt's height is fixed by an assumed volume for each oxide, which the added thickness mostly repeats.", "note": "This is one small glass. Its step scatters from glass to glass by 0.6 to 1.2 V, depending on the layer, so only the mean of many is a prediction. A state's shares are as the DFT code divides it among the atoms, and another division would give other shares.", "zero_of_the_shifts": "The blank only adds HfO₂ to HfO₂, which should shift nothing, yet its vacuum step lies 0.26 ± 0.05 V from that of the stack with no layer, for an unknown cause. So the zero of these shifts is unsure by about that much, and those from the blank were mostly more negative than the measured ones.", "threshold_shift_of_all_cells_V": {"mean": -1.369, "standard_error": 0.078, "cells": 128, "mean_from_the_stack_with_no_layer": -1.104}, "r2SCAN": {"vacuum_step_hafnia_less_silica_eV": 0.433, "slab_gap_eV": 3.775, "highest_filled_state_shares": {"Si": 0.0, "O": 0.95, "Hf": 0.05, "Ba": 0.0, "Sr": 0.0}, "lowest_empty_state_shares": {"Si": 0.23, "O": 0.71, "Hf": 0.0, "Ba": 0.05, "Sr": 0.01}, "threshold_shift_V": -1.942, "largest_force_left_eV_per_angstrom": 0.101, "dopants": {"Ba": {"effective_coordination_number": 5.04, "oxygen_bond_angstrom": 2.685, "share_of_its_oxygens_on_Si": 0.56, "share_of_its_oxygens_on_Hf": 0.56}, "Sr": {"effective_coordination_number": 5.29, "oxygen_bond_angstrom": 2.519, "share_of_its_oxygens_on_Si": 0.18, "share_of_its_oxygens_on_Hf": 0.82}}, "Si_O_Si_bridges": 44, "oxygens_on_one_Si": 9, "O_O_bonds": 0}, "structure_from_the_learned_potentials": {"cell_angstrom": [10.5, 10.5, 30.0], "elements": "Si O O O O O O Si O Si O O Si O Si Si O O O O O O O Si O Si Si Si O Si O O Si O Si O O O Si Si O O O O O O Si Si O O O O O O Si Si O O O O O Si Si O O O O Si O Si O Si O Hf Hf O Hf Hf Hf O O Hf Hf O O Hf Hf O Hf O O O O O O O Hf O Hf Hf O O O Hf O O O O O O Hf O O Hf O O O Hf O O O Hf O O O Hf O Hf O O O O O O O Hf Hf O Hf Hf O O O O O O Ba Ba O Ba O Ba Ba Ba O O Sr O Sr O", "tags": "0001010101010001011001101010100111000001011010011110001100101100101111101222212122212212112121222111122122112211111112222221122111212121122121111111111111111111", "positions_angstrom": [[4.192, 7.309, 6.484], [10.113, 2.678, 7.16], [5.676, 0.878, 5.362], [2.236, 7.439, 10.712], [7.445, 2.252, 6.867], [3.833, 7.792, 12.538], [2.158, 2.069, 6.638], [3.736, 9.395, 13.118], [2.629, 6.923, 6.256], [1.767, 1.423, 12.775], [1.363, 6.406, 8.585], [0.075, 6.019, 10.913], [7.486, 5.762, 8.818], [6.693, 7.176, 8.705], [5.198, 10.013, 6.181], [9.76, 9.896, 9.733], [8.448, 8.192, 6.617], [7.642, 5.092, 10.264], [8.96, 4.887, 12.606], [10.499, 6.681, 6.217], [5.989, 3.708, 5.494], [1.695, 1.819, 11.147], [0.021, 8.483, 9.854], [3.377, 1.341, 7.434], [3.524, 2.761, 17.198], [1.363, 6.176, 6.957], [2.141, 2.635, 16.379], [5.959, 2.256, 6.244], [7.156, 8.96, 12.369], [1.162, 3.162, 7.32], [6.44, 9.789, 7.202], [6.638, 0.627, 10.722], [0.86, 7.076, 9.975], [2.726, 2.765, 13.178], [8.837, 1.728, 7.465], [5.156, 6.067, 6.124], [8.263, 9.516, 9.02], [6.666, 4.734, 7.864], [5.213, 7.354, 9.322], [8.101, 1.307, 10.578], [4.788, 8.552, 5.578], [3.61, 5.234, 14.456], [4.594, 6.255, 10.352], [4.737, 2.256, 7.344], [9.211, 0.169, 11.094], [1.644, 3.34, 8.876], [6.424, 5.077, 6.27], [6.108, 9.648, 11.397], [2.139, 1.127, 15.743], [4.831, 10.244, 12.249], [0.311, 1.392, 13.395], [8.926, 6.031, 8.135], [8.643, 1.626, 9.072], [3.774, 10.405, 6.85], [2.445, 4.381, 13.74], [7.748, 4.293, 11.689], [4.245, 7.67, 8.082], [7.83, 5.786, 5.77], [5.432, 8.716, 10.221], [1.404, 4.589, 6.634], [10.068, 7.28, 13.244], [10.303, 5.9, 12.537], [8.938, 6.659, 6.624], [8.978, 0.225, 6.852], [2.438, 10.419, 12.899], [2.813, 1.052, 8.931], [8.136, 2.7, 11.403], [1.488, 1.69, 9.582], [0.38, 0.521, 9.187], [3.396, 6.624, 11.482], [4.035, 9.095, 14.644], [8.029, 9.513, 7.41], [0.9, 4.942, 13.329], [9.489, 1.56, 24.211], [4.241, 9.393, 23.11], [0.743, 7.954, 24.635], [5.99, 1.558, 24.212], [0.622, 3.258, 19.315], [9.489, 6.809, 24.21], [6.06, 9.63, 18.61], [2.491, 8.277, 22.818], [7.739, 9.396, 23.114], [2.491, 6.806, 24.207], [4.085, 4.232, 21.012], [0.737, 5.514, 24.577], [0.74, 4.143, 23.109], [9.43, 5.775, 20.364], [7.735, 5.516, 24.584], [2.693, 0.196, 20.405], [9.338, 0.555, 15.798], [7.741, 2.708, 24.637], [9.866, 2.143, 20.309], [5.991, 3.029, 22.822], [0.791, 9.895, 20.808], [7.742, 7.958, 24.638], [4.24, 7.954, 24.636], [7.739, 4.146, 23.112], [9.771, 4.623, 18.769], [7.078, 7.315, 17.67], [6.151, 0.125, 20.326], [7.232, 5.792, 16.484], [2.49, 3.026, 22.817], [4.238, 2.705, 24.636], [4.315, 8.083, 19.138], [7.735, 0.267, 24.586], [9.478, 0.307, 22.626], [6.832, 1.423, 16.585], [7.67, 4.746, 20.878], [0.743, 2.705, 24.635], [2.486, 0.302, 22.625], [2.318, 5.854, 20.477], [9.866, 10.405, 18.384], [4.36, 9.506, 20.915], [3.889, 3.171, 19.201], [1.745, 3.771, 15.284], [4.972, 7.622, 17.244], [0.72, 4.39, 21.02], [0.741, 9.393, 23.109], [9.489, 8.281, 22.822], [5.986, 0.306, 22.626], [0.737, 0.264, 24.579], [4.24, 4.144, 23.109], [2.487, 5.552, 22.625], [7.821, 9.643, 21.044], [2.312, 4.465, 18.967], [5.99, 6.806, 24.211], [5.984, 5.555, 22.624], [5.748, 5.487, 20.545], [0.611, 6.886, 20.641], [8.749, 7.105, 18.998], [4.241, 0.263, 24.582], [6.174, 7.096, 19.507], [5.991, 8.279, 22.823], [2.172, 1.952, 19.734], [9.478, 5.556, 22.625], [7.887, 0.07, 17.405], [9.43, 0.307, 20.434], [9.49, 3.03, 22.822], [2.49, 1.557, 24.209], [0.534, 0.229, 16.679], [4.24, 5.512, 24.58], [7.672, 8.82, 16.488], [5.484, 4.34, 18.895], [7.678, 1.049, 19.318], [4.665, 1.453, 19.948], [3.059, 5.147, 12.034], [2.683, 7.013, 16.09], [5.957, 6.478, 14.296], [4.103, 6.793, 20.77], [7.566, 3.564, 17.929], [2.615, 7.062, 18.757], [4.508, 3.163, 11.144], [9.654, 3.087, 14.696], [4.524, 0.15, 16.565], [2.921, 9.728, 18.696], [6.369, 4.366, 12.467], [9.23, 9.444, 13.637], [0.895, 8.899, 16.359], [0.494, 8.227, 18.726], [0.755, 2.485, 17.305]]}, "structure_after_r2SCAN": {"cell_angstrom": [10.5, 10.5, 30.0], "elements": "Si O O O O O O Si O Si O O Si O Si Si O O O O O O O Si O Si Si Si O Si O O Si O Si O O O Si Si O O O O O O Si Si O O O O O O Si Si O O O O O Si Si O O O O Si O Si O Si O Hf Hf O Hf Hf Hf O O Hf Hf O O Hf Hf O Hf O O O O O O O Hf O Hf Hf O O O Hf O O O O O O Hf O O Hf O O O Hf O O O Hf O O O Hf O Hf O O O O O O O Hf Hf O Hf Hf O O O O O O Ba Ba O Ba O Ba Ba Ba O O Sr O Sr O", "tags": "0001010101010001011001101010100111000001011010011110001100101100101111101222212122212212112121222111122122112211111112222221122111212121122121111111111111111111", "positions_angstrom": [[4.192, 7.309, 6.484], [10.113, 2.678, 7.16], [5.676, 0.878, 5.362], [2.175, 7.418, 10.718], [7.445, 2.252, 6.867], [3.795, 7.839, 12.463], [2.158, 2.069, 6.638], [3.653, 9.449, 13.028], [2.629, 6.923, 6.256], [1.699, 1.498, 12.76], [1.363, 6.406, 8.585], [-0.064, 6.085, 10.84], [7.486, 5.762, 8.818], [6.693, 7.176, 8.705], [5.198, 10.013, 6.181], [9.762, 9.92, 9.73], [8.448, 8.192, 6.617], [7.606, 5.084, 10.248], [8.866, 4.949, 12.571], [10.499, 6.681, 6.217], [5.989, 3.708, 5.494], [1.682, 1.894, 11.128], [0.042, 8.518, 9.756], [3.377, 1.341, 7.434], [3.387, 2.937, 17.032], [1.363, 6.176, 6.957], [1.999, 2.787, 16.241], [5.959, 2.256, 6.244], [7.069, 8.924, 12.401], [1.162, 3.162, 7.32], [6.44, 9.789, 7.202], [6.652, 0.616, 10.731], [0.815, 7.095, 9.948], [2.704, 2.811, 13.163], [8.837, 1.728, 7.465], [5.156, 6.067, 6.124], [8.263, 9.516, 9.02], [6.666, 4.734, 7.864], [5.213, 7.354, 9.322], [8.114, 1.304, 10.592], [4.788, 8.552, 5.578], [3.489, 5.359, 14.387], [4.576, 6.267, 10.334], [4.737, 2.256, 7.344], [9.218, 0.174, 11.086], [1.644, 3.34, 8.876], [6.424, 5.077, 6.27], [6.085, 9.648, 11.395], [1.998, 1.276, 15.609], [4.786, 10.285, 12.189], [0.244, 1.516, 13.345], [8.926, 6.031, 8.135], [8.643, 1.626, 9.072], [3.774, 10.405, 6.85], [2.373, 4.457, 13.646], [7.688, 4.289, 11.671], [4.245, 7.67, 8.082], [7.83, 5.786, 5.77], [5.428, 8.734, 10.191], [1.404, 4.589, 6.634], [10.038, 7.279, 13.251], [10.221, 5.933, 12.47], [8.938, 6.659, 6.624], [8.978, 0.225, 6.852], [2.38, 10.491, 12.796], [2.813, 1.052, 8.931], [8.122, 2.712, 11.389], [1.486, 1.708, 9.578], [0.379, 0.552, 9.173], [3.368, 6.625, 11.45], [3.886, 9.165, 14.563], [8.029, 9.513, 7.41], [0.84, 4.942, 13.133], [9.288, 1.866, 23.99], [4.041, 9.699, 22.889], [0.542, 8.26, 24.413], [5.79, 1.864, 23.99], [0.454, 3.544, 19.108], [9.288, 7.115, 23.988], [5.904, 9.905, 18.37], [2.29, 8.583, 22.596], [7.538, 9.702, 22.892], [2.29, 7.112, 23.986], [3.89, 4.534, 20.792], [0.536, 5.82, 24.355], [0.54, 4.449, 22.887], [9.248, 6.041, 20.165], [7.534, 5.822, 24.362], [2.485, 0.481, 20.186], [9.184, 0.803, 15.68], [7.541, 3.014, 24.416], [9.648, 2.442, 20.042], [5.79, 3.335, 22.6], [0.594, 10.186, 20.592], [7.541, 8.264, 24.416], [4.039, 8.261, 24.414], [7.538, 4.452, 22.89], [9.622, 4.925, 18.538], [6.904, 7.603, 17.488], [5.95, 0.392, 20.121], [7.092, 6.062, 16.346], [2.29, 3.332, 22.595], [4.037, 3.011, 24.414], [4.108, 8.358, 18.92], [7.535, 0.573, 24.364], [9.278, 0.613, 22.405], [6.703, 1.7, 16.388], [7.475, 5.027, 20.636], [0.542, 3.011, 24.414], [2.285, 0.608, 22.404], [2.13, 6.134, 20.26], [9.675, 10.634, 18.215], [4.158, 9.79, 20.668], [3.719, 3.457, 19.012], [1.61, 3.913, 15.148], [4.792, 7.862, 17.052], [0.528, 4.673, 20.796], [0.54, 9.699, 22.888], [9.288, 8.587, 22.601], [5.785, 0.612, 22.404], [0.536, 0.57, 24.357], [4.04, 4.45, 22.887], [2.286, 5.858, 22.403], [7.625, 9.932, 20.823], [2.142, 4.747, 18.731], [5.79, 7.112, 23.989], [5.784, 5.861, 22.402], [5.557, 5.79, 20.327], [0.422, 7.16, 20.44], [8.549, 7.383, 18.815], [4.04, 0.57, 24.36], [5.983, 7.412, 19.319], [5.791, 8.585, 22.601], [2.006, 2.272, 19.606], [9.277, 5.862, 22.403], [7.704, 0.334, 17.246], [9.235, 0.603, 20.244], [9.289, 3.336, 22.601], [2.29, 1.863, 23.987], [0.372, 0.412, 16.538], [4.039, 5.819, 24.359], [7.543, 9.078, 16.255], [5.295, 4.646, 18.674], [7.479, 1.334, 19.122], [4.504, 1.736, 19.722], [3.05, 5.139, 11.983], [2.473, 7.212, 15.909], [5.799, 6.556, 14.197], [3.903, 7.086, 20.543], [7.406, 3.81, 17.831], [2.403, 7.356, 18.539], [4.479, 3.024, 11.222], [9.526, 3.209, 14.616], [4.397, 0.395, 16.356], [2.677, 10.041, 18.443], [6.3, 4.333, 12.426], [9.024, 9.284, 14.028], [0.536, 9.079, 16.062], [0.272, 8.466, 18.544], [0.608, 2.662, 17.149]]}, "run_times": ["melt and quench of 2 cells with the learned potential PET-MAD, 64 runs (160 atoms): 3,698 to 8,943 s each on 4 vCPUs (AMD EPYC, Intel Xeon).", "r²SCAN relaxation, 128 runs (160 atoms): 133 to 767 s each on 16 vCPUs (AMD EPYC, Intel Xeon).", "HSE06 single point, 4 runs (160 atoms): 456 to 1,087 s each on 16 vCPUs (AMD EPYC, Intel Xeon)."]}